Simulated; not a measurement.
{"formula": "La6CuSe5", "space_group": "C2/m", "property": "relaxed structure and formation energy", "method": {"name": "r²SCAN+rVV10", "program": "dft"}, "notes": ["A learned potential took the relaxation's first steps, and DFT finished it. No distortion of lower symmetry was looked for, except any that an order of spins or orbitals brings, so the crystal may be unstable against one.", "The hull is built from a list of measured and predicted phases of these elements, in the same method. Most of those were relaxed by a learned potential and then loosely by DFT, which in a few left the potential's cell as it was.", "In our tests the cohesive energies of 22 transition metals missed by 0.4 eV per atom on average, and a compound carries its elements' errors in proportion.", "The states at the Fermi level are averaged over about 0.1 eV.", "A label such as La1 counts that element's sites, in the structure's order.", "The formation energy is relative to double hcp La, fcc Cu and trigonal Se.", "Our list of phases has no other structure of this formula, so none was compared."], "structure": {"cell": {"a": 7.457, "b": 12.897, "c": 7.449, "beta": 109.54}, "sites": [["La", "4i", 0.2462, 0, 0.7519], ["La", "8j", 0.2459, 0.1645, 0.2461], ["Cu", "2a", 0, 0, 0], ["Se", "2d", 0, 0.5, 0.5], ["Se", "4g", 0, 0.3342, 0], ["Se", "4h", 0, 0.1702, 0.5]], "relaxed_in": "r²SCAN+rVV10", "before_relaxation": {"source": "a calculated one from the Alexandria database", "space_group": "C2/m", "cell": {"a": 7.488, "b": 12.945, "c": 7.469, "beta": 109.56}, "sites": [["La", "4i", 0.2485, 0, 0.7495], ["La", "8j", 0.2483, 0.1662, 0.2483], ["Cu", "2a", 0, 0, 0], ["Se", "2d", 0, 0.5, 0.5], ["Se", "4g", 0, 0.3343, 0], ["Se", "4h", 0, 0.169, 0.5]]}}, "values": {"formation_energy_eV_per_atom": -1.9, "energy_above_hull_meV_per_atom": 20, "cohesive_energy_eV_per_atom": 5.48, "band_gap_eV": 0.0, "states_at_fermi_level_per_eV_per_atom": 0.56, "unenhanced_sommerfeld_coefficient_mJ_per_K2_per_mol_of_atoms": 1.33, "density_g_per_cm3": 6.35, "volume_Å3_per_atom": 28.13, "magnetic_order": "none", "dimensions_of_bonding": 3, "is_polar": false, "nearest_neighbours_Å": {"La–Cu": 3.0, "La–Se": 3.04}, "neighbours": {"La1": "1 Cu at 3.01 Å and 5 Se (2 at 3.04, 2 at 3.07 and 1 at 3.08 Å)", "La2": "1 Cu at 3.00 Å and 5 Se (2 at 3.04 and 3 at 3.05 Å)", "Cu": "6 La (4 at 3.00 and 2 at 3.01 Å) [octahedron]", "Se1": "6 La (4 at 3.05 and 2 at 3.08 Å)", "Se2": "6 La (4 at 3.04 and 2 at 3.05 Å)", "Se3": "6 La (2 at 3.04, 2 at 3.05 and 2 at 3.07 Å)"}, "lowest_mixture_of_other_formulas": [{"formula": "LaSe", "space_group": "Fm-3m", "share_of_atoms": 0.833, "formation_energy_eV_per_atom": -2.274, "structure_is_from": "the Materials Project"}, {"formula": "LaCu", "space_group": "Pnma", "share_of_atoms": 0.167, "formation_energy_eV_per_atom": -0.147, "structure_is_from": "the Materials Project"}], "energy_above_that_mixture_meV_per_atom": 20}, "notes_on_the_results": {"notes": ["Through its 5 Se, each La shares edges with 8 La, and corners with 9 La (La–Se–La 88 to 180°). That count leaves out Cu.", "The relaxed crystal is itself among the listed phases, one from Alexandria.", "No lower state came from starting with parallel spins. The first, coarse run had moments, which died in the relaxation."], "on_the_method": {"known_error": "On compounds with a large volume per atom in our tests, it missed measured formation enthalpies by 0.06 eV per atom and volumes by 1.7% on average. Its competing phases and elements may have used any of our builds. Put on one zero, their energies agreed within 0.13 meV per atom in nine of ten, but about one magnetic run in fifty ended in another state."}}, "run_times": {"relaxation_and_ground_state": ["The learned potential PET-MAD, first guess at the structure, which DFT may not use (12 atoms): 15 s on 4 vCPUs (AMD EPYC).", "r²SCAN+rVV10 single point (12 atoms, 3×3×3 k-mesh, spin-polarised): 27 s on 4 vCPUs (AMD EPYC).", "r²SCAN+rVV10 single point, 4 runs (12 atoms): from 9 s (96 k-points, spin-polarised, light settings) to 18 s (256 k-points) on 16 vCPUs (AMD EPYC), summing to 48 s.", "r²SCAN+rVV10 relaxation, 2 runs (12 atoms, 5×5×5 k-mesh, spin-polarised, 5 steps): 47 to 55 s each on 16 vCPUs (AMD EPYC).", "r²SCAN+rVV10 single point with band energies (12 atoms, 135 k-points, bands at 211 k-points): 29 s on 16 vCPUs (AMD EPYC).", "Together these used 51 vCPU-minutes."]}}